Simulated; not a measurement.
{"formula": "CuRhSe2", "space_group": "P2_1/m", "property": "electric field gradients and quadrupole couplings", "method": {"name": "r²SCAN", "program": "dft", "known_error": "In our tests on 74 crystals, 83 quadrupole couplings of various elements lay typically 10% from the measured ones, and within 25% four times in five, though small ones can be far off."}, "notes": ["The gradients are for atoms at rest. Vzz is the tensor's principal value of largest size. A coupling is the size of eQVzz/h, for the isotope's tabulated quadrupole moment Q (Stone, IAEA, INDC(NDS)-0833, 2021). A site's number counts its element's sites in the structure's order.", "The remaining notes are on the crystal's structure and ground state.", "r²SCAN puts Cu's and Ag's filled d levels too high, so such a compound's gap is typically 0.6 to 1.1 eV too narrow, and can close."], "structure": {"cell": {"a": 6.432, "b": 3.707, "c": 7.306, "beta": 107.27}, "sites": [["Cu", "2e", 0.1546, 0.25, 0.004], ["Rh", "2e", 0.7508, 0.25, 0.4884], ["Se", "2e", 0.134, 0.25, 0.6864], ["Se", "2e", 0.3439, 0.25, 0.3226]], "relaxed_in": "r²SCAN", "starting_structure": "a calculated one from the Alexandria database"}, "values": {"sites": {"Cu": {"Vzz_1e21_V_per_m2": -7.41, "asymmetry": 0.28, "Vzz_axis": "at 14° to its shortest bond (to Se)", "isotope": "63Cu", "quadrupole_coupling_size_MHz": 39.4, "highest_NQR_line_MHz": 20.0}, "Rh": {"Vzz_1e21_V_per_m2": 4.82, "asymmetry": 0.14}, "Se1": {"Vzz_1e21_V_per_m2": -3.93, "asymmetry": 0.7}, "Se2": {"Vzz_1e21_V_per_m2": -2.66, "asymmetry": 0.23}}}, "ground_state": {"method": "r²SCAN", "program": "dft", "energy_above_hull_meV_per_atom": 106, "magnetic_order": "none"}, "notes_on_the_results": {"notes": ["By Löwdin's projections, Cu's d orbitals hold 9.78 electrons, and dxy + dx²−y² − (dxz + dyz)/2 − dz² is +0.13, with z along the axis of Vzz. These counts move charge from anions to cations, so they compare only between sites with like neighbours, and to about 0.03 electron. A positive imbalance makes Vzz more positive, but uneven p orbitals, which aren't counted, often outweigh it."]}, "run_times": {"this_property": ["r²SCAN single point with electric field gradients (8 atoms, 240 k-points): 34 s on 4 vCPUs (Intel Xeon).", "r²SCAN single point (8 atoms, 240 k-points): 40 s on 4 vCPUs (Intel Xeon).", "Together these used 4.9 vCPU-minutes."]}}